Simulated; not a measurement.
{"formula": "AgSb2S4", "space_group": "C2/c", "property": "orbital make-up of the electronic states", "method": {"name": "r²SCAN, with Löwdin's projections of the states", "program": "our DFT code", "known_error": "In our tests on 61 crystals, our DFT code and VASP agreed within 0.05 eV on a centre and 1 point on a share nine times in ten, but another choice of orbitals often changes a share by 10 to 60% of itself, and typically moves a centre by 0.1 eV, or by 0.3 for an early metal's d and 0.7 for a metal's p."}, "notes": ["Our DFT code projects the states on free atoms' orbitals, made orthogonal by Löwdin's method, and our own script averages over energy, so counts and shares are approximate.", "A shell's centre is the mean energy of the middle 80% of its filled states, over all its element's atoms, and its marks are the means around their 10% and 90% points. Its count includes its share of the bonds, so a formally empty shell has one too.", "Energies are from the Fermi level, and states are counted down to −12 eV, or −17 for Sb 5s, Sb 5p and S 3p. A shell may have gaps between its marks, so its centre is a mean and needn't be a level. Weight in a distant band can pull a mark far out, and the centre too.", "Densities of states are of both spins, and are converged to about 5%, except beside narrow peaks and in dips. Those at the Fermi level are averaged over about 0.1 eV, so beside a steep edge they take in its tail.", "The rest of the states lies in shells that aren't named, such as most elements' outer s, or in no orbital, as between the atoms. Most metals' empty p shells aren't projected on, so their neighbours' counts and shares take in part of that weight.", "These states are calculated without spin–orbit coupling, which would split Sb 5p."], "values": {"filled_shells": {"Ag 4d": {"electrons_per_atom": 9.8, "centre_eV": -3.66, "lower_mark_eV": -4.9, "upper_mark_eV": -1.8}, "Sb 5s": {"electrons_per_atom": 1.8, "centre_eV": -8.58, "lower_mark_eV": -13.9, "upper_mark_eV": -0.8}, "Sb 5p": {"electrons_per_atom": 2.3, "centre_eV": null, "lower_mark_eV": null, "upper_mark_eV": -2.5}, "S 3p": {"electrons_per_atom": 4.7, "centre_eV": -3.15, "lower_mark_eV": -6.2, "upper_mark_eV": -0.8}}, "states_at_the_fermi_level_per_eV_per_atom": 0.35, "mean_states_per_eV_per_atom_in_ranges_from_the_fermi_level": {"−1.5 to 0 eV": 0.52, "−0.3 to 0 eV": 0.54, "0 to 0.3 eV": 0.28, "0 to 1.5 eV": 0.1}, "shares_at_the_fermi_level_percent": {"S 3p": 69, "Sb 5s": 20, "Ag 4d": 5, "Sb 5p": 2, "the rest": 4}, "states_at_the_fermi_level_per_eV_per_atom_of_its_element": {"Ag 4d": 0.12, "Sb 5s": 0.24, "Sb 5p": 0.024, "S 3p": 0.42}}, "structure": {"cell": {"a": 13.497, "b": 7.881, "c": 13.573, "beta": 108.96}, "sites": [["Ag", "8f", 0.1862, 0.2433, 0.3122], ["Sb", "4a", 0, 0, 0], ["Sb", "4b", 0, 0.5, 0], ["Sb", "4c", 0.25, 0.25, 0], ["Sb", "4e", 0, 0.7432, 0.25], ["S", "8f", 0.1161, 0.2635, 0.6172], ["S", "8f", 0.1171, 0.0242, 0.8679], ["S", "8f", 0.1161, 0.2635, 0.1167], ["S", "8f", 0.1255, 0.4925, 0.3928]], "relaxed_in": "r²SCAN", "starting_structure": "a calculated one from the Alexandria database"}, "ground_state": {"method": "r²SCAN", "program": "our DFT code", "energy_above_hull_meV_per_atom": 81, "magnetic_order": "none"}, "notes_on_the_results": {"notes": ["Part of Sb 5p lies far down, among the s bands, which pull its lower mark down to −13.4 eV, and can pull its centre too, which comes out at −5.39 eV, so neither is given as a value.", "Within 1.5 eV of the Fermi level the density of states, per eV and atom and averaged over about 0.1 eV, is highest (1.00) at −1.40 eV. Unaveraged, it is under 0.002, as in a gap or a very light band, from about +0.58 to +1.28 eV.", "The remaining notes are on the crystal's structure and ground state.", "The ground state's Fermi level lies about 0.6 eV below a gap of about 0.7 eV, with 4 holes between them for every 28 atoms."]}, "run_times": {"this_property": ["Our DFT code, r²SCAN single point with density of states (28 atoms, 108 k-points, 500-point k-mesh for the density of states): 3.4 min on 16 vCPUs (Intel Xeon)."]}}